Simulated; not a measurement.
{"formula": "Sb(CH3)(N3)2", "space_group": "P-1", "property": "spin–orbit splittings at the band edges", "method": {"name": "r²SCAN with spin–orbit coupling", "program": "dft", "known_error": "In our tests on 11 semiconductors with no atom heavier than tellurium, r²SCAN's split-off energies were typically 5% under the measured ones (in Carrier and Wei, arXiv:cond-mat/0403409), while its gaps are usually too narrow, and its spin splittings have had only one test against measurement (Sakano et al., arXiv:1205.3005)."}, "notes": ["The bands, and so the gap, were made self-consistent with spin–orbit coupling, with no atom moved.", "The crystal has an inversion, which with time reversal keeps every level twofold, so no band's spins are split.", "Coordinates of k are in the reciprocal axes of the conventional cell.", "The remaining notes are on the crystal's structure and ground state.", "r²SCAN makes azides too stable beside N₂. So an azide can seem stable though the real one would release energy by giving off N₂.", "The gap in r²SCAN+rVV10 is typically 20 to 30% too narrow, by our tests."], "values": {"r²SCAN_gap_without_the_coupling_eV": 2.97, "r²SCAN_gap_with_the_coupling_eV": 2.94, "valence_top_at": "near k = (0.13, 0.25, −0.21)", "conduction_bottom_at": "near k = (−0.4, 0.27, 0.06)", "valence_spin_splitting_meV": 0, "valence_spin_splitting_coefficient_α_eV_Å": 0, "conduction_spin_splitting_meV": 0, "conduction_spin_splitting_coefficient_α_eV_Å": 0}, "structure": {"cell": {"a": 5.63, "b": 6.852, "c": 7.811, "alpha": 100.3, "beta": 107.53, "gamma": 99.98}, "sites": [["Sb", "2i", 0.0482, 0.4596, 0.2583], ["C", "2i", 0.3412, 0.7148, 0.8553], ["N", "2i", 0.0423, 0.321, 0.9193], ["N", "2i", 0.0369, 0.8601, 0.1507], ["N", "2i", 0.0628, 0.3274, 0.5462], ["N", "2i", 0.1091, 0.0326, 0.2125], ["N", "2i", 0.2377, 0.2496, 0.6082], ["N", "2i", 0.4002, 0.173, 0.6614], ["H", "2i", 0.3692, 0.8339, 0.9772], ["H", "2i", 0.3845, 0.7837, 0.7495], ["H", "2i", 0.4662, 0.6133, 0.8944]], "relaxed_in": "r²SCAN+rVV10", "starting_structure": "a measured one from the Crystallography Open Database"}, "ground_state": {"method": "r²SCAN+rVV10", "program": "dft", "energy_above_hull_meV_per_atom": 461, "magnetic_order": "none"}, "notes_on_the_results": {"notes": ["Without the coupling, neither edge is a threefold level that lies clear of the other bands, so no split-off energy is given.", "The remaining notes are on the crystal's structure and ground state.", "Its volume ends 5% smaller than in the measured structure from which it began. The calculation leaves out thermal and zero-point expansion."]}, "run_times": {"this_property": ["r²SCAN single point (22 atoms, 36 k-points): 12 s on 4 vCPUs (Intel Xeon).", "r²SCAN single point (22 atoms, 144 k-points): 11 s on 16 vCPUs (AMD EPYC).", "r²SCAN single point with band energies, 3 runs (22 atoms, 36 k-points): from 7 s (bands at 45 k-points) to 8 s (bands at 75 k-points) on 16 vCPUs (AMD EPYC), summing to 23 s.", "r²SCAN+SOC single point with band energies (22 atoms, 36 k-points, with a search for the band edges over many further k-points): 14 s on 16 vCPUs (AMD EPYC).", "Together these used 14 vCPU-minutes."]}}